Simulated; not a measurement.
{"formula": "Ba2YTi3O8", "space_group": "P4/mmm", "property": "orbital make-up of the electronic states", "method": {"name": "r²SCAN+U (U = 1.4 eV on Ti), with Löwdin's projections of the states", "program": "our DFT code", "known_error": "In our tests on eleven compounds of Cr to Ni, VASP's U, which acts on other orbitals than our DFT code's, gave the d states 1 to 9 points more of the valence edge, in one made the lowest empty state another band's, and moved the d states' centre up by up to 0.4 eV and the anion's p down by up to 0.6 in the five where those were compared, while another choice of orbitals often changes a share by 10 to 60% of itself."}, "notes": ["Our DFT code projects the states on free atoms' orbitals, made orthogonal by Löwdin's method, and our own script averages over energy, so counts and shares are approximate.", "A shell's centre is the mean energy of the middle 80% of its filled states, over all its element's atoms, and its marks are the means around their 10% and 90% points. Its count includes its share of the bonds, so a formally empty shell has one too.", "What a shell has below the lowest energy that is counted, as in the 2s bands of N, O and F, is left out, so its count can be short.", "Energies are from the Fermi level, and states are counted down to −12 eV, or −17 for Ba 5p. A shell may have gaps between its marks, so its centre is a mean and needn't be a level. Weight in a distant band can pull a mark far out, and the centre too.", "The U lowers the filled states of the shell that it acts on and raises the empty ones, so these figures depend on its size.", "Densities of states are of both spins, and are converged to about 5%, except beside narrow peaks and in dips. Those at the Fermi level are averaged over about 0.1 eV, so beside a steep edge they take in its tail.", "The rest of the states lies in shells that aren't named, such as most elements' outer s, or in no orbital, as between the atoms. Most metals' empty p shells aren't projected on, so their neighbours' counts and shares take in part of that weight.", "The empty d shell of Ba is projected on for the shares, and not for the counts.", "The d shells of Ba and Y are wide enough to take in part of the neighbours' states, so their weight in the filled states and at the Fermi level can be too high.", "These states are calculated without spin–orbit coupling, which would split Ba 5p.", "The remaining notes are on the crystal's structure and ground state.", "r²SCAN+U can choose the wrong magnetic order, or give one to a crystal that really has none.", "A U can give moments to a compound with one d electron that really has none, as it does the metal SrVO₃, and VO₂, whose ions really pair."], "caution": "The crystal's structure or ground state is in some doubt; see the notes after the results.", "structure": {"cell": {"a": 3.964, "c": 11.554}, "sites": [["Ba", "2g", 0, 0, 0.3306], ["Y", "1a", 0, 0, 0], ["Ti", "1d", 0.5, 0.5, 0.5], ["Ti", "2h", 0.5, 0.5, 0.1478], ["O", "2e", 0, 0.5, 0.5], ["O", "2h", 0.5, 0.5, 0.3161], ["O", "4i", 0, 0.5, 0.127]], "relaxed_in": "r²SCAN+U (U = 1.4 eV on Ti)", "starting_structure": "a calculated one from the Materials Project"}, "values": {"filled_shells": {"Ba 5p": {"electrons_per_atom": 5.9, "centre_eV": -13.7, "lower_mark_eV": -14.1, "upper_mark_eV": -12.1}, "Y 4d": {"electrons_per_atom": 1.4, "centre_eV": -5.1, "lower_mark_eV": -7.3, "upper_mark_eV": -0.8}, "Ti 3d": {"electrons_per_atom": 2.2, "centre_eV": -4.55, "lower_mark_eV": -7.2, "upper_mark_eV": -0.3}, "O 2p": {"electrons_per_atom": 5.0, "centre_eV": -5.6, "lower_mark_eV": -7.1, "upper_mark_eV": -4.1}}, "states_at_the_fermi_level_per_eV_per_atom": 0.23, "mean_states_per_eV_per_atom_in_ranges_from_the_fermi_level": {"−1.5 to 0 eV": 0.14, "−0.3 to 0 eV": 0.21, "0 to 0.3 eV": 0.23, "0 to 1.5 eV": 0.54}, "shares_at_the_fermi_level_percent": {"Ti 3d": 72, "O 2p": 13, "Y 4d": 4, "Ba 5d": 1, "the rest": 10}, "states_at_the_fermi_level_per_eV_per_atom_of_its_element": {"Ba 5d": 0.02, "Y 4d": 0.11, "Ti 3d": 0.76, "O 2p": 0.051}}, "ground_state": {"method": "r²SCAN+U", "program": "our DFT code", "energy_above_hull_meV_per_atom": 39, "magnetic_order": "antiferromagnetic", "kind_of_order_is_decided_in_this_method": false}, "notes_on_the_results": {"notes": ["Within 1.5 eV of the Fermi level the density of states, per eV and atom and averaged over about 0.1 eV, is highest (0.81) at +1.05 eV. Within 1.5 eV of the Fermi level it is lowest (0.052) at the lower end of that range.", "The remaining notes are on the crystal's structure and ground state.", "The lowest calculated mixture of competing phases rests on the fitted energy of Ti, with which that metal's compounds are usually off by 0.1 eV for each of its atoms, and seldom by over 0.3. Alloys and other metal-rich compounds of Ti are left out in r²SCAN+U, and one of them might lower the mixture.", "The magnetic order is undecided, since the lowest states are too close to rank with confidence.", "The electrons with a U may settle in several states, and this is the lowest that a search found in this cell.", "The crystal comes out as a metal with its U, which suits insulators: a U favours moments, and an order of charges or orbitals that would open a gap can be missed."]}, "run_times": {"this_property": ["Our DFT code, r²SCAN+U single point with density of states, 2 runs (28 atoms, 243 k-points, 867-point k-mesh for the density of states, spin-polarised): 75 to 83 s each on 16 vCPUs (AMD EPYC).", "Of these, the runs added for the analysis of the shells (methods run: r²SCAN+U) used 20 vCPU-minutes.", "Of these, the runs added for the analysis of the Fermi level (methods run: r²SCAN+U) used 22 vCPU-minutes.", "A calculation may also rest on runs that weren't added for it."]}}